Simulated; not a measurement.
{"material": "amorphous Hf₁₈Ti₇Te₇₅ oxide", "family": "optical oxide films and glasses", "design": {"base": "Te", "second": "Ti", "second_percent": 7, "third": "Hf", "third_percent": 18, "fourth": null, "fourth_percent": 0}, "nominal_atomic_percent": {"Hf": 6.0, "O": 66.67, "Te": 25.0, "Ti": 2.33}, "method": "One cell of this glass, which learned potentials quenched from the melt and DFT then relaxed. One cell's values scatter about the glass's. Springs kept the hot anions from pairing. So fast a quench leaves more disorder than a real glass has, and the composition may really crystallise or unmix. VASP then calculated the cells in r²SCAN+rVV10 at one k-point, without spin. A learned potential proposes how the ions follow a strain or a field, and directions in which it slides are pinned. That can leave one cell's modulus a fifth too high. The moduli are Voigt's averages, an upper bound. Neighbours are counted within 1.32 times the cation's usual distance to its three nearest anions, and their means are over the cations. The mean bond length averages each kind of bond's median. The formation energy is from the elements' crystals and molecules, with no correction. The electrons' responses are plain r²SCAN's. The spectrum is of independent electrons on a finer mesh, with the empty bands raised by HSE06's shift. Tauc's line is fitted where α is 30,000 to 200,000 per cm, and no gap is given where it ends well below the cells' lowest transitions. The index is at 633 nm, from ε∞ in a finite field, with that spectrum's dispersion.", "check_against_measurements": {"summary": "Against measurements on dense films and bulk glasses of oxides and oxynitrides, this method's mean error, and its root-mean-square error in a change, were: density 1% low and 5% (45 cases); Young's modulus 18% low and 21% (29 cases); index 1% high and 3% (34 cases); dielectric constant κ 3% low and 37% (76 cases); Tauc gap 13% low and 23% (31 cases, and 1 with no value). Over amorphous materials of all sorts, they were 1% high and 2% for 50 bond lengths, and 1% high and 13% for 53 coordination numbers. No formation energy or thermal conductivity was compared.", "properties": {"density": {"bar": "met", "least_change_taken_as_resolved": "12%"}, "Young's modulus": {"bar": "missed, with an error in a change of 21% (23% among films), against a bar of 11% and 64% for predicting no change", "least_change_taken_as_resolved": "26%"}, "refractive index": {"bar": "missed, with an error in a change of 4.1% among films, against a bar of 3.5% and 19% for predicting no change", "least_change_taken_as_resolved": "7%"}, "dielectric constant κ": {"bar": "missed, with an error in a change of 37% (45% among films), against a bar of 15% and 90% for predicting no change", "least_change_taken_as_resolved": "57%"}, "Tauc gap": {"bar": "missed, with an error in a change of 23%, against a bar of 9% and 39% for predicting no change", "least_change_taken_as_resolved": "26%"}, "mean bond length": {"bar": "missed, with an error in a change of 2.7% among films, against a bar of 2% and 22% for predicting no change", "least_change_taken_as_resolved": "4%"}, "mean coordination number": {"bar": "missed, with an error in a change of 13% (15% among films), against a bar of 10% and 69% for predicting no change", "least_change_taken_as_resolved": "17%"}}}, "atoms_in_the_cell": {"Hf": 6, "O": 68, "Te": 25, "Ti": 3}, "density_g_per_cm3": 5.886, "youngs_modulus_gpa": 57.533, "mean_coordination": 4.529, "mean_bond_length_angstrom": 1.992, "formation_energy_ev_per_atom": -1.766, "bulk_modulus_gpa": 36.558, "shear_modulus_gpa": 23.242, "failures": [], "structure_from_the_learned_potential": {"cubic_cell_side_angstrom": 11.437, "positions_angstrom": {"Hf": [[0.314, 4.713, 5.804], [6.11, 6.283, 6.587], [10.402, 7.954, 1.068], [8.026, 4.658, 4.47], [9.774, 9.653, 9.664], [5.712, 8.407, 9.051]], "O": [[4.656, 4.987, 7.349], [0.37, 0.602, 6.573], [6.846, 8.417, 3.075], [3.108, 4.056, 9.467], [1.65, 8.716, 8.658], [10.059, 3.084, 2.791], [7.754, 1.737, 1.067], [1.326, 6.542, 10.209], [10.185, 9.934, 0.237], [0.325, 4.105, 10.237], [4.713, 6.968, 5.041], [4.678, 10.14, 7.667], [7.637, 6.684, 5.14], [3.755, 0.303, 3.081], [5.25, 10.151, 10.125], [11.343, 10.69, 8.912], [8.311, 7.934, 0.934], [9.884, 5.14, 5.197], [8.477, 0.403, 3.443], [11.259, 7.085, 2.77], [4.904, 4.994, 0.354], [3.852, 2.992, 3.563], [10.391, 7.842, 10.419], [5.211, 8.535, 1.184], [0.924, 8.68, 0.844], [3.216, 9.912, 1.327], [5.086, 2.368, 1.154], [0.201, 1.989, 11.395], [3.83, 7.634, 9.844], [8.273, 9.548, 4.931], [6.661, 8.49, 6.989], [2.525, 9.134, 5.938], [4.354, 1.018, 8.872], [5.954, 2.412, 7.016], [7.585, 9.438, 9.612], [6.671, 6.53, 8.551], [8.292, 2.688, 4.969], [2.318, 11.212, 7.934], [10.619, 0.508, 1.947], [7.123, 3.637, 2.619], [2.069, 4.323, 6.771], [2.561, 7.879, 2.999], [1.326, 1.738, 2.351], [9.936, 8.599, 7.884], [5.894, 4.758, 4.819], [4.43, 7.643, 7.422], [6.2, 7.169, 10.795], [9.838, 9.429, 2.68], [5.959, 11.137, 1.588], [1.438, 2.239, 8.646], [8.966, 0.097, 9.921], [7.281, 3.578, 9.299], [11.415, 6.165, 7.331], [6.373, 11.131, 5.9], [9.046, 0.416, 6.21], [2.498, 1.066, 10.863], [1.387, 6.307, 4.903], [6.89, 0.374, 8.307], [7.571, 4.674, 6.698], [0.935, 3.643, 4.135], [10.65, 5.882, 0.539], [2.474, 3.632, 0.663], [10.869, 3.124, 6.775], [7.55, 5.12, 11.406], [10.346, 7.871, 5.387], [8.633, 5.477, 2.614], [4.067, 5.438, 2.662], [4.062, 1.047, 5.795]], "Te": [[4.401, 9.028, 6.049], [6.369, 1.665, 2.356], [4.812, 9.972, 2.518], [9.602, 1.356, 4.647], [8.547, 3.998, 1.323], [6.076, 5.246, 10.12], [0.893, 0.508, 0.853], [2.954, 1.48, 4.292], [7.676, 2.971, 7.574], [9.725, 6.948, 6.931], [0.41, 3.526, 2.334], [0.911, 10.082, 7.339], [10.923, 5.883, 10.106], [8.558, 7.989, 3.903], [2.649, 8.044, 1.074], [11.186, 1.694, 7.991], [6.622, 7.19, 1.364], [9.085, 10.888, 1.655], [4.049, 5.206, 4.518], [7.054, 11.299, 10.139], [7.849, 10.22, 6.677], [3.487, 3.507, 7.694], [3.323, 11.078, 9.649], [2.483, 7.014, 8.679], [0.861, 7.905, 4.107]], "Ti": [[4.079, 3.907, 1.456], [1.734, 3.028, 10.438], [5.269, 0.626, 7.165]]}}, "structure_relaxed_by_dft": {"cubic_cell_side_angstrom": 11.571, "positions_angstrom": {"Hf": [[0.273, 4.776, 5.878], [6.034, 6.16, 6.606], [10.518, 8.065, 1.187], [8.125, 4.668, 4.523], [9.854, 9.692, 9.877], [5.889, 8.331, 9.166]], "O": [[4.59, 4.983, 7.388], [0.447, 0.513, 6.796], [6.917, 8.361, 3.071], [3.082, 4.107, 9.539], [1.927, 8.892, 8.894], [10.22, 3.179, 2.832], [7.872, 1.795, 1.038], [1.428, 6.675, 10.338], [10.217, 10.031, 0.321], [0.347, 4.245, 10.456], [4.641, 6.866, 5.128], [4.401, 10.631, 7.13], [7.618, 6.724, 5.232], [3.924, 0.146, 3.298], [5.277, 10.152, 9.801], [11.442, 10.715, 9.141], [8.463, 7.901, 0.959], [9.962, 5.166, 5.251], [8.61, 0.422, 3.495], [11.368, 7.247, 2.895], [4.805, 5.14, 0.166], [3.904, 2.98, 3.366], [10.651, 7.982, 10.682], [5.56, 8.745, 0.963], [0.921, 8.859, 0.98], [3.331, 9.937, 1.36], [5.266, 2.577, 1.049], [0.156, 2.051, 11.477], [4.029, 7.487, 9.93], [8.067, 9.589, 4.994], [6.71, 8.91, 7.27], [2.52, 9.077, 5.931], [4.477, 1.018, 8.987], [6.063, 2.505, 7.491], [7.682, 9.416, 9.875], [6.656, 6.495, 8.485], [8.435, 2.718, 5.031], [2.286, 11.403, 8.311], [10.675, 0.546, 1.892], [7.311, 3.579, 2.707], [2.027, 4.399, 6.862], [2.504, 7.98, 3.117], [1.261, 1.797, 2.358], [10.026, 8.528, 8.184], [5.907, 4.711, 4.815], [4.521, 7.875, 7.481], [6.499, 7.069, 10.822], [9.898, 9.551, 2.76], [5.901, 11.38, 1.376], [1.359, 2.364, 8.727], [8.979, 11.562, 10.009], [7.768, 3.903, 9.375], [11.459, 6.181, 7.417], [6.595, 11.455, 5.955], [9.27, 0.475, 6.265], [2.518, 1.242, 10.945], [1.291, 6.384, 4.979], [6.958, 0.147, 8.32], [7.582, 4.662, 6.683], [0.95, 3.709, 4.199], [10.908, 6.027, 0.619], [2.494, 3.691, 0.639], [11.031, 3.07, 6.755], [7.449, 4.967, 0.172], [10.328, 8.005, 5.599], [8.689, 5.504, 2.657], [4.163, 5.503, 2.62], [4.371, 1.541, 5.738]], "Te": [[4.379, 9.108, 5.984], [6.447, 1.741, 2.263], [5.021, 10.07, 2.369], [9.732, 1.385, 4.703], [8.68, 4.01, 1.373], [6.204, 5.192, 10.264], [0.798, 0.618, 0.872], [3.154, 1.509, 4.297], [7.824, 3.066, 7.7], [9.78, 6.997, 7.102], [0.427, 3.625, 2.415], [0.96, 10.218, 7.654], [11.155, 6.032, 10.321], [8.556, 8.038, 4.071], [2.589, 8.142, 1.216], [11.298, 1.729, 8.052], [6.75, 7.252, 1.343], [9.161, 10.99, 1.748], [4.076, 5.146, 4.46], [7.076, 11.274, 10.162], [7.939, 10.382, 6.786], [3.407, 3.524, 7.768], [3.402, 11.363, 9.904], [2.59, 7.124, 8.803], [0.825, 8.02, 4.263]], "Ti": [[4.118, 4.024, 1.349], [1.739, 3.116, 10.554], [5.355, 0.661, 7.143]]}}, "run_times": ["melt and quench on the learned potential PET-MAD-S 1.6, 6 runs (99 to 102 atoms): 8,235 to 8,719 s each on 4 vCPUs (AMD EPYC).", "r²SCAN+rVV10 relaxation in VASP, 6 runs (99 to 102 atoms): 413 to 1,241 s each on 16 vCPUs (AMD EPYC, Intel Xeon).", "r²SCAN response to a field in VASP, 4 runs (99 to 102 atoms): 848 to 2,284 s each on 16 vCPUs (AMD EPYC, Intel Xeon).", "r²SCAN+rVV10 force constants in VASP, 4 runs (99 to 102 atoms): 560 to 767 s each on 16 vCPUs (AMD EPYC).", "r²SCAN+rVV10 elastic constants in VASP, 6 runs (99 to 102 atoms): 886 to 2,101 s each on 16 vCPUs (AMD EPYC, Intel Xeon).", "HSE06 levels in VASP, 4 runs (99 to 102 atoms): 251 to 282 s each on 16 vCPUs (AMD EPYC, Intel Xeon).", "r²SCAN optical spectrum in VASP, 4 runs (99 to 102 atoms): 732 to 1,083 s each on 16 vCPUs (AMD EPYC, Intel Xeon)."]}